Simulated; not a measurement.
{"formula": "Ba2B4Se13", "space_group": "P2_1/c", "property": "point defect", "of": {"defect": "Cl on Se's site", "site": ["Se", "4e", 0.4552, 0.2255, 0.9426]}, "method": {"name": "r²SCAN supercell at one k-point, searched from several starting structures in PBEsol, corrected for its size, and set against HSE06's band edges", "program": "VASP 6.6.1, with our DFT code for the band edges and the permittivity, and pydefect 0.10.1 for the correction"}, "notes": ["Charges from +1 to −1 were calculated, in a supercell of 76 atoms whose images lie 11.8 Å apart. There, at one mean-value k-point, away from Γ, VASP relaxed 13 defect structures with PBEsol, and then, with r²SCAN, the best at each charge that the defect held. A relaxation stops, often at its first step in the second functional, once it is predicted to gain under 4 meV more in the first or 8 meV in the second, and that gain is counted. One that runs out of steps may have up to 50 meV left. The size correction (after Kumagai and Oba) uses a static permittivity of 8.4 to 11.1 by axis. Of three sites it is on the one that is lowest at a charge of +1, by 0.42 and 0.52 eV in PBEsol. Its other charges were started only there, and on another site its levels may differ. Of the 13 sites that Se has, only three were calculated.", "The remaining notes are on the crystal's structure and ground state.", "The gap in r²SCAN is typically 20 to 30% too narrow, by our tests."], "caution": "Some of these results are doubtful; see the notes after them.", "structure": {"cell": {"a": 12.89, "b": 11.791, "c": 13.103, "beta": 103.54}, "sites": [["Ba", "4e", 0.1028, 0.1008, 0.2197], ["Ba", "4e", 0.3624, 0.5909, 0.1081], ["B", "4e", 0.0299, 0.726, 0.0876], ["B", "4e", 0.2167, 0.2204, 0.52], ["B", "4e", 0.2368, 0.7314, 0.2948], ["B", "4e", 0.4842, 0.7269, 0.3993], ["Se", "4e", 0.0395, 0.1501, 0.8381], ["Se", "4e", 0.0864, 0.1153, 0.4878], ["Se", "4e", 0.1026, 0.6823, 0.4905], ["Se", "4e", 0.1323, 0.6254, 0.1951], ["Se", "4e", 0.1655, 0.6734, 0.8915], ["Se", "4e", 0.1849, 0.1131, 0.9844], ["Se", "4e", 0.2821, 0.2061, 0.6777], ["Se", "4e", 0.2976, 0.6422, 0.7144], ["Se", "4e", 0.3107, 0.1433, 0.433], ["Se", "4e", 0.3543, 0.621, 0.3706], ["Se", "4e", 0.419, 0.1545, 0.1857], ["Se", "4e", 0.4415, 0.6087, 0.8637], ["Se", "4e", 0.4552, 0.2255, 0.9426]], "relaxed_in": "r²SCAN", "starting_structure": "a measured one from the Crystallography Open Database"}, "values": {"host_band_gap_eV": 2.25, "stable_charges": [1, 0, -1], "transition_levels": [{"charges": "+1/0", "above_valence_band_eV": 0.74, "below_conduction_band_eV": 1.51}, {"charges": "0/-1", "above_valence_band_eV": 0.88, "below_conduction_band_eV": 1.37}], "formation_energy_with_fermi_level_at_valence_band_top_eV": {"+1": 0.56, "0": 1.3, "-1": 2.18}, "formation_energy_with_fermi_level_in_mid_gap_eV": 1.06, "growth_for_these_energies": {"favours_the_defect": "most", "chemical_potentials_from_elements_at_0_K_eV": {"Cl": -1.83, "Se": 0.0}, "in_equilibrium_with": ["elemental Se", "solid BSe₂ from the Materials Project", "solid BaCl₂ from the Materials Project"]}, "unpaired_electrons": {"+1": 0, "0": 1, "-1": 0}, "capture_of_a_carrier": {"charge_before": 0, "captures": "electron", "zero_phonon_line_eV": 1.37, "relaxation_energy_eV": 0.81, "mean_phonon_energy_meV": 25, "huang_rhys_factor": 32.9, "classical_barrier_to_nonradiative_capture_eV": 0.1, "emission_peak_if_radiative_eV": 0.56, "emission_width_at_300_K_eV": 0.5}}, "ground_state": {"method": "r²SCAN", "program": "our DFT code", "energy_above_hull_meV_per_atom": 0, "magnetic_order": "none"}, "notes_on_the_results": {"notes": ["Aligned by the mean electrostatic potential, HSE06's valence-band top lies 0.35 eV below r²SCAN's, and its conduction-band bottom 0.29 eV above r²SCAN's, whose gap is 1.61 eV with the supercell's settings. Unless it is said below, a deep level stays put while those edges move, so its depth changes by that edge's shift.", "At a charge of +1, it has 1 B at 1.88 Å, where Se had 1 B at 2.04 Å and 1 Se at 2.40 Å (of which 1 Se is now 3.47 Å away), and one Se atom has moved 1.1 Å away from the defect's site. At a charge of 0, with one unpaired electron and 83% of the atoms' spin on two Se, it has 1 B at 1.86 Å, where Se had 1 B at 2.04 Å and 1 Se at 2.40 Å (of which 1 Se is now 3.34 Å away), and lies 0.3 Å off the site. At a charge of −1, it has 1 B at 1.86 Å, where Se had 1 B at 2.04 Å and 1 Se at 2.40 Å (of which 1 Se is now 3.38 Å away), and lies 0.7 Å off the site.", "At a charge of 0 the defect can capture an electron from the conduction-band bottom, which frees 1.37 eV. The atoms then move, by 9.4 amu^½ Å in mass-weighted distance, and give 0.81 eV to phonons, so the emission peaks at 0.56 eV. Of that relaxation, 0.10 eV is the correction for the cell's size, mostly for the ions' polarisation beyond it. The motion and its forces are only those within the cell. By the forces that set off that motion, the phonons' mean energy is 25 meV, and so the Huang–Rhys factor is 33. That makes the band 0.33 eV wide at half its height in the cold, and 0.50 eV at 300 K. The two states' parabolas cross 0.10 eV up, which is the classical barrier to capture without light. Any error in HSE06's gap passes into these energies. Stiff modes rule the phonons' mean energy, so the Huang–Rhys factor is a lower bound. The electron is taken from its band's edge, though by this method it first traps itself in this crystal, by 0.65 eV, which would lower the zero-phonon line by as much. In our tests in GaN, this method's emission peaks were 0.15 to 0.9 eV too low.", "Cl₂ is taken as no richer than at 1000 K and 1 bar, and all else is at 0 K. With the Fermi level less than 0.07 eV below the conduction-band bottom its energy is below zero, so it would form until it had pushed the Fermi level back.", "The charge 0 is stable by only 0.07 eV, which is within this method's error, so it may not be stable at all. Only the nearest neighbours are listed, so longer bonds may be left out."], "on_the_method": {"known_error": "Twenty donors' levels were 0.15 eV from measured ones on average, but the seven deeper than 0.1 eV were 0.4 off and the worst 1.4; formation energies were 0.5 eV off for Schottky and Frenkel pairs, nearly all in halides, and a like calculation of neutral oxygen vacancies was 0.8 eV off."}}, "run_times": {"this_property": ["Our DFT code, r²SCAN single point (76 atoms, 6 k-points): 21 s on 16 vCPUs (AMD EPYC).", "Our DFT code, HSE06 single point with band energies (76 atoms, 2 k-points, bands at 1 k-point): 45 min on 32 vCPUs (AMD EPYC).", "Our DFT code, r²SCAN single point with band energies (76 atoms, 12 k-points, bands at 4 k-points): 39 s on 16 vCPUs (AMD EPYC).", "Our DFT code, r²SCAN DFPT Γ-point phonons, permittivity and Born charges with their ground state (76 atoms, 8 k-points, further k-points of its own for the field's response): 32 min on 16 vCPUs (AMD EPYC).", "pydefect, finite-size charge corrections, 14 runs: 2 to 3 s each on 4 vCPUs, summing to 29 s.", "Its runs, timed or not, include those on the perfect crystal, and any on an element, but not those behind its hull of competing phases."]}}